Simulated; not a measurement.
{"formula": "Cs2HgI2Br2", "space_group": "P2_1/m", "property": "Bader charges", "method": {"name": "r²SCAN+rVV10, with Bader's analysis of the density", "program": "our DFT code", "known_error": "In our tests on over 100 crystals, our DFT code's and VASP's mean charges of an element differed by 0.01 e in the median, and by about 0.3 e at most, in perchlorates, where our DFT code's match a calculation with all the electrons."}, "notes": ["A Bader charge is not an oxidation state: in a salt it's usually smaller, and in an alloy it also counts how the atoms share the space.", "Our own script averages the atoms' charges, and gives any maximum of the density on a bond between two like atoms of a non-metal or metalloid to those atoms.", "The values leave out spin–orbit coupling.", "The remaining notes are on the crystal's structure and ground state.", "The gap of a halide in r²SCAN+rVV10 is typically 25 to 35% too narrow, by our tests.", "With spin–orbit coupling a gap in r²SCAN+rVV10 is usually too narrow, so it needn't be nearer the real one than the gap without."], "structure": {"cell": {"a": 7.734, "b": 7.808, "c": 10.54, "beta": 110.24}, "sites": [["Cs", "2e", 0.1953, 0.25, 0.0452], ["Cs", "2e", 0.2282, 0.25, 0.5617], ["Hg", "2e", 0.7716, 0.25, 0.1975], ["I", "2e", 0.6026, 0.25, 0.3885], ["I", "2e", 0.6146, 0.25, 0.9181], ["Br", "4f", -0.0189, 0.4919, 0.7384]], "relaxed_in": "r²SCAN+rVV10", "starting_structure": "a calculated one, made by putting other elements into a structure from the Materials Project or the Crystallography Open Database and relaxing it with the learned potential PET-OMat"}, "values": {"mean_charges_e": {"Cs": 0.84, "Hg": 0.5, "I": -0.47, "Br": -0.62}, "mean_basin_volumes_Å3": {"Cs": 39.2, "Hg": 26.2, "I": 55.3, "Br": 40.3}}, "ground_state": {"method": "r²SCAN+rVV10", "program": "our DFT code", "energy_above_hull_meV_per_atom": 0, "magnetic_order": "none"}, "run_times": {"this_property": ["Our DFT code, r²SCAN+rVV10 single point with Bader charges (14 atoms, 72 k-points): 16 s on 16 vCPUs (AMD EPYC)."]}}